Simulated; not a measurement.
{"formula": "CuPdTe4", "space_group": "P2/m", "property": "orbital make-up of the electronic states", "method": {"name": "r²SCAN+rVV10, with Löwdin's projections of the states", "program": "our DFT code", "known_error": "In our tests on 61 crystals, our DFT code and VASP agreed within 0.05 eV on a centre and 1 point on a share nine times in ten, but another choice of orbitals often changes a share by 10 to 60% of itself, and typically moves a centre by 0.1 eV, or by 0.3 for an early metal's d and 0.7 for a metal's p."}, "notes": ["Our DFT code projects the states on free atoms' orbitals, made orthogonal by Löwdin's method, and our own script averages over energy, so counts and shares are approximate.", "A shell's centre is the mean energy of the middle 80% of its filled states, over all its element's atoms, and its marks are the means around their 10% and 90% points. Its count includes its share of the bonds, so a formally empty shell has one too.", "Energies are from the Fermi level, and states are counted down to −12 eV, or −17 for Te 5s and Te 5p. A shell may have gaps between its marks, so its centre is a mean and needn't be a level. Weight in a distant band can pull a mark far out, and the centre too.", "Densities of states are of both spins, and are converged to about 5%, except beside narrow peaks and in dips. Those at the Fermi level are averaged over about 0.1 eV, so beside a steep edge they take in its tail.", "The rest of the states lies in shells that aren't named, such as most elements' outer s, or in no orbital, as between the atoms. Most metals' empty p shells aren't projected on, so their neighbours' counts and shares take in part of that weight.", "These states are calculated without spin–orbit coupling, which would split Te 5p."], "caution": "The crystal's structure or ground state is in some doubt; see the notes after the results.", "structure": {"cell": {"a": 6.439, "b": 4.164, "c": 6.764, "beta": 119.49}, "sites": [["Cu", "1a", 0, 0, 0], ["Pd", "1f", 0, 0.5, 0.5], ["Te", "2m", 0.2379, 0, 0.444], ["Te", "2n", 0.2511, 0.5, 0.9541]], "relaxed_in": "r²SCAN+rVV10", "starting_structure": "a calculated one from the Alexandria database"}, "values": {"filled_shells": {"Cu 3d": {"electrons_per_atom": 9.7, "centre_eV": -3.23, "lower_mark_eV": -4.2, "upper_mark_eV": -2.1}, "Pd 4d": {"electrons_per_atom": 9.1, "centre_eV": -3.82, "lower_mark_eV": -5.3, "upper_mark_eV": -2.2}, "Te 5s": {"electrons_per_atom": 1.9, "centre_eV": -11.61, "lower_mark_eV": -12.9, "upper_mark_eV": -6.7}, "Te 5p": {"electrons_per_atom": 4.2, "centre_eV": -3.3, "lower_mark_eV": -5.8, "upper_mark_eV": -0.7}}, "states_at_the_fermi_level_per_eV_per_atom": 0.56, "mean_states_per_eV_per_atom_in_ranges_from_the_fermi_level": {"−1.5 to 0 eV": 0.54, "−0.3 to 0 eV": 0.58, "0 to 0.3 eV": 0.53, "0 to 1.5 eV": 0.54}, "shares_at_the_fermi_level_percent": {"Te 5p": 73, "Pd 4d": 10, "Cu 3d": 10, "Te 5s": 4, "the rest": 3}, "states_at_the_fermi_level_per_eV_per_atom_of_its_element": {"Cu 3d": 0.33, "Pd 4d": 0.33, "Te 5s": 0.03, "Te 5p": 0.62}}, "ground_state": {"method": "r²SCAN+rVV10", "program": "our DFT code", "energy_above_hull_meV_per_atom": 74, "magnetic_order": "none"}, "notes_on_the_results": {"notes": ["Within 1.5 eV of the Fermi level the density of states, per eV and atom and averaged over about 0.1 eV, is highest (0.71) at +0.85 eV. Within 1.5 eV of the Fermi level it is lowest (0.44) at +1.30 eV.", "The remaining notes are on the crystal's structure and ground state.", "Another structure of this formula, one from Alexandria in space group P2/m too but with its atoms arranged differently, lies 56 meV per atom below the crystal."]}, "run_times": {"this_property": ["Our DFT code, r²SCAN+rVV10 single point with density of states (6 atoms, 324 k-points, 2,112-point k-mesh for the density of states): 36 s on 16 vCPUs (Intel Xeon)."]}}